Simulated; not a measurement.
{"formula": "La2SnS5", "space_group": "Pbam", "property": "point defect", "of": {"defect": "Sn vacancy"}, "method": {"name": "r²SCAN supercell at one k-point, searched from several starting structures in PBEsol, corrected for its size, and set against HSE06's band edges", "program": "VASP 6.6.1, with our DFT code for the band edges and the permittivity, and pydefect 0.10.1 for the correction", "known_error": "This sort of defect wasn't checked systematically, but donors' levels deeper than 0.1 eV were 0.4 eV from measured ones on average, and anion vacancies' 0.6 eV; formation energies were 0.5 eV off for Schottky and Frenkel pairs, nearly all in halides, and a like calculation of neutral oxygen vacancies was 0.8 eV off."}, "notes": ["Charges from +2 to −4 were calculated, in a supercell of 64 atoms whose images lie 11.3 Å apart. There, at one mean-value k-point, away from Γ, VASP relaxed 34 defect structures with PBEsol, and then, with r²SCAN, the best at each charge that the defect held. A relaxation stops, often at its first step in the second functional, once it is predicted to gain under 4 meV more in the first or 8 meV in the second, and that gain is counted. One that runs out of steps may have up to 50 meV left. The size correction (after Kumagai and Oba) uses a static permittivity of 22 to 27 by axis, from our DFT code's perturbation theory with r²SCAN. That functional gives this crystal a direct gap of only 0.31 eV, so the permittivity is a rough one, from a coarse k-mesh that avoids the points of high symmetry.", "At a charge of −2 or above, the vacancy's holes can bond the anions around it in many ways. So further starting structures brought those anions together, or moved one towards the empty site. The most promising new structures, if any, were also relaxed in r²SCAN, and count where it finds them clearly lower. A still lower one isn't ruled out.", "Only the nearest neighbours are listed, so longer bonds may be left out."], "caution": "Some of these results are doubtful; see the notes after them.", "values": {"host_band_gap_eV": 0.59, "stable_charges": [0], "transition_levels": [], "formation_energy_with_fermi_level_at_valence_band_top_eV": {"0": 2.0, "-1": 3.13, "-2": 3.62}, "formation_energy_with_fermi_level_in_mid_gap_eV": 2.0, "growth_for_these_energies": {"favours_the_defect": "most", "chemical_potentials_from_elements_at_0_K_eV": {"Sn": -1.26}, "in_equilibrium_with": ["solid SnS₂ from the Materials Project", "solid LaS₂ from the Materials Project"]}, "opposite_growth": {"chemical_potentials_from_elements_at_0_K_eV": {"Sn": -0.26}, "in_equilibrium_with": ["solid La₂S₃ from the Materials Project", "solid SnS from the Materials Project"], "adds_to_formation_energy_eV": 1.0}}, "structure": {"cell": {"a": 7.978, "b": 11.352, "c": 4.024}, "sites": [["La", "4g", 0.0742, 0.3312, 0], ["Sn", "2b", 0, 0, 0.5], ["S", "2d", 0, 0.5, 0.5], ["S", "4g", 0.1867, 0.0697, 0], ["S", "4h", 0.1431, 0.7987, 0.5]], "relaxed_in": "r²SCAN", "starting_structure": "a calculated one from the Materials Project"}, "ground_state": {"method": "r²SCAN", "program": "our DFT code", "energy_above_hull_meV_per_atom": 0, "magnetic_order": "none"}, "notes_on_the_results": {"notes": ["Aligned by the mean electrostatic potential, HSE06's valence-band top lies 0.30 eV below r²SCAN's, and its conduction-band bottom 0.08 eV above r²SCAN's, whose gap is 0.21 eV with the supercell's settings. These values leave out spin–orbit coupling, which hardly changes the ground state's gap. Unless it is said below, a deep level stays put while those edges move, so its depth changes by that edge's shift.", "The defect is neutral at every Fermi level, with no level in the gap. No negative state was found to be stable in the gap (though the crossing (0/−2) lies only 0.21 eV inside the conduction band).", "At a charge of 0, one S atom nearby moves 2.1 Å, into the empty site, and then has 2 S at 2.06 to 2.13 Å.", "At a charge of −2 it or the atoms near it can rearrange, but the best such structure that was found misses being stable by 0.43 eV where it comes nearest: its 6 nearest S (at first 2.55 to 2.63 Å away) move by up to 0.2 Å outwards and 0.3 Å inwards, and two S have formed a bond of 2.16 Å.", "With the Fermi level at the valence-band top, the formation energy is 4.87 eV at a charge of −3 and 5.91 eV at −4. By these runs those charges are never stable, and in a larger cell the defect may not keep them.", "The remaining notes are on the crystal's structure and ground state.", "In r²SCAN, a gap as narrow as this crystal's is often half the real one, or less."]}, "run_times": {"this_property": ["Our DFT code, r²SCAN single point (16 atoms, 24 k-points): 13 s on 4 vCPUs (AMD EPYC).", "Our DFT code, HSE06 single point with band energies, 2 runs (16 atoms, 48 k-points): 2.0 min (bands at 1 k-point) and 2.6 min (bands at 4 k-points) on 32 vCPUs (AMD EPYC).", "Our DFT code, r²SCAN single point with band energies (16 atoms, 72 k-points, bands at 4 k-points): 24 s on 4 vCPUs (AMD EPYC).", "Our DFT code, r²SCAN DFPT permittivity and Born charges with their ground state (16 atoms, 30 k-points): 2.5 min on 16 vCPUs (AMD EPYC).", "Our DFT code, r²SCAN DFPT Γ-point phonons with their ground state (16 atoms, 30 k-points): 21 min on 16 vCPUs (AMD EPYC).", "pydefect, finite-size charge corrections, 30 runs: 2 to 4 s each on 4 vCPUs, summing to 69 s.", "Its runs, timed or not, include those on the perfect crystal, and any on an element, but not those behind its hull of competing phases."]}}